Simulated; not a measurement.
{"formula": "TaFeIrAl", "space_group": "F-43m", "property": "Bader charges", "method": {"name": "r²SCAN, with Bader's analysis of the density", "program": "our DFT code", "known_error": "In our tests on over 100 crystals, our DFT code's and VASP's mean charges of an element differed by 0.01 e in the median, and by about 0.3 e at most, in perchlorates, where our DFT code's match a calculation with all the electrons."}, "notes": ["A Bader charge is not an oxidation state: in a salt it's usually smaller, and in an alloy it also counts how the atoms share the space.", "Our own script averages the atoms' charges, and gives any maximum of the density on a bond between two like atoms of a non-metal or metalloid to those atoms.", "Electrons between the atoms, as in an electride, count as an atom's unless the density has a maximum there.", "The values leave out spin–orbit coupling.", "The remaining notes are on the crystal's structure and ground state.", "r²SCAN can give a metal moments that are too large, or that the real one lacks, and can choose the wrong order."], "caution": "The crystal's structure or ground state is in some doubt; see the notes after the results.", "structure": {"cell": {"a": 6.111}, "sites": [["Ta", "4a", 0, 0, 0], ["Fe", "4c", 0.25, 0.25, 0.25], ["Ir", "4d", 0.75, 0.75, 0.75], ["Al", "4b", 0.5, 0.5, 0.5]], "relaxed_in": "r²SCAN", "starting_structure": "a calculated one from the Open Quantum Materials Database"}, "values": {"mean_charges_e": {"Ta": 1.34, "Fe": -0.44, "Ir": -2.79, "Al": 1.9}, "mean_basin_volumes_Å3": {"Ta": 12.9, "Fe": 13.5, "Ir": 24.8, "Al": 5.9}}, "ground_state": {"method": "r²SCAN", "program": "our DFT code", "energy_above_hull_meV_per_atom": 0, "magnetic_order": "antiferromagnetic"}, "notes_on_the_results": {"notes": ["The remaining notes are on the crystal's structure and ground state.", "In its magnetic order, a distortion strains the crystal by up to 0.4%, which is averaged out in the structure that is given."]}, "run_times": {"this_property": ["Our DFT code, r²SCAN single point with Bader charges (8 atoms, 768 k-points, spin-polarised): 1.8 min on 4 vCPUs (AMD EPYC)."]}}